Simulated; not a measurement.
{"formula": "KNa2CeI6", "space_group": "R3", "property": "orbital make-up of the electronic states", "method": {"name": "r²SCAN+U (U = 1 eV on Ce), with Löwdin's projections of the states", "program": "dft", "known_error": "We haven't tested it with a U on an f shell, and without a U another choice of orbitals often changes a share by 10 to 60% of itself, and typically moves a centre by 0.1 eV, or by 0.3 for an early metal's d and 0.7 for a metal's p."}, "notes": ["The DFT code projects the states on free atoms' orbitals, made orthogonal by Löwdin's method, and our own script averages over energy, so counts and shares are approximate.", "A shell's centre is the mean energy of the middle 80% of its filled states, over all its element's atoms, and its marks are the means around their 10% and 90% points. Its count includes its share of the bonds, so a formally empty shell has one too.", "Energies are from the valence-band top, and states are counted down to −12 eV, or −17 for K 3p, Ce 5d and I 5p. A shell may have gaps between its marks, so its centre is a mean and needn't be a level. Weight in a distant band can pull a mark far out, and the centre too.", "The U lowers the filled states of the shell that it acts on and raises the empty ones, so these figures depend on its size.", "The shares of the highest filled and the lowest empty state are means over any states that are degenerate with them. Those within 0.3 eV can differ, since a flatter band nearby can outweigh that state.", "The rest of the states lies in shells that aren't named, such as most elements' outer s, or in no orbital, as between the atoms. Most metals' empty p shells aren't projected on, so their neighbours' counts and shares take in part of that weight.", "The d shell of Ce is wide enough to take in part of the neighbours' states, so its weight in the filled states can be too high.", "These states are calculated without spin–orbit coupling, which would split Ce 4f and I 5p.", "The remaining notes are on the crystal's structure and ground state.", "In our tests on UO₂, CeO₂ and CeF₃, the gap in r²SCAN+U was about 1 to 3 eV too narrow (against the measured gaps in Chen and Kaltsoyannis, J. Phys. Chem. C 126, 11426, 2022; Lukens et al., Chemical Science, 2023; and Itoh et al., Journal of Luminescence, 2009).", "r²SCAN+U can choose the wrong magnetic order, or give one to a crystal that really has none."], "caution": "The crystal's structure or ground state is in some doubt; see the notes after the results.", "values": {"filled_shells": {"K 3p": {"electrons_per_atom": 6.0, "centre_eV": -13.09, "lower_mark_eV": -13.1, "upper_mark_eV": -13.1}, "Ce 5d": {"electrons_per_atom": 1.7, "centre_eV": null, "lower_mark_eV": null, "upper_mark_eV": -1.3}, "Ce 4f": {"electrons_per_atom": 1.2, "centre_eV": -0.07, "lower_mark_eV": -1.0, "upper_mark_eV": 0.0}, "I 5p": {"electrons_per_atom": 5.5, "centre_eV": -1.39, "lower_mark_eV": -2.3, "upper_mark_eV": -0.7}}, "shares_within_0.3_eV_of_the_valence_band_top_percent": {"Ce 4f": 100}, "shares_within_0.3_eV_of_the_conduction_band_bottom_percent": {"Ce 4f": 96, "I 5p": 3, "the rest": 1}, "shares_of_the_highest_filled_state_percent": {"Ce 4f": 99}, "shares_of_the_lowest_empty_state_percent": {"Ce 4f": 97, "I 5p": 2, "the rest": 1}, "other_spins_edge_below_the_valence_band_top_eV": 0.57, "other_spins_edge_above_the_conduction_band_bottom_eV": 0.89, "top_and_bottom_have_opposite_spins": false}, "structure": {"cell": {"a": 8.172, "c": 22.46}, "sites": [["K", "3a", 0, 0, 0], ["Na", "3a", 0, 0, 0.1906], ["Na", "3a", 0, 0, 0.7009], ["Ce", "3a", 0, 0, 0.5125], ["I", "9b", 0.0026, 0.3428, 0.7727], ["I", "9b", 0.0559, 0.7069, 0.2684]], "relaxed_in": "r²SCAN+U (U = 1 eV on Ce)", "starting_structure": "a calculated one from the Alexandria database"}, "ground_state": {"method": "r²SCAN+U", "program": "dft", "energy_above_hull_meV_per_atom": 21, "magnetic_order": "ferromagnetic", "kind_of_order_is_decided_in_this_method": false}, "notes_on_the_results": {"notes": ["Part of Ce 5d lies far down, among the s bands, which pull its lower mark down to −9.9 eV, and can pull its centre too, which comes out at −2.54 eV, so neither is given as a value.", "The highest energy at which K 3p holds most of the states is −13.07 eV, and the next band begins 1.20 eV above that.", "The remaining notes are on the crystal's structure and ground state.", "The magnetic order is undecided, since the lowest states are too close to rank with confidence. The spins lie 8.2 Å or more apart and hardly couple, so they would be paramagnetic at all but the lowest temperatures.", "The electrons with a U may settle in several states, and this is the lowest that a search found in this cell."]}, "run_times": {"this_property": ["r²SCAN+U single point with density of states (10 atoms, 4×4×4 k-mesh, 8×8×8 k-mesh for the density of states, spin-polarised): 3.2 min on 16 vCPUs (Intel Xeon)."]}}